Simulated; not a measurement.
{"formula": "BaSrYSbO6", "space_group": "F-43m", "property": "dielectric response", "method": {"name": "r²SCAN perturbation theory, at 0 K", "program": "dft", "known_error": "In our tests against measurements, in r²SCAN, electronic permittivities of main-group and closed-shell compounds were typically 4% too high (65 crystals)."}, "notes": ["The indices and the reflectance, at normal incidence, hold well below the gap and above the vibrations, and the polarisability is by Clausius and Mossotti's relation.", "Tensors have x along a and y in the plane of a and b, and a Born tensor is that of the atom at its site's listed position, with a row for each direction of the field.", "The listed frequencies are harmonic, at Γ and transverse, with each degenerate set given once, and a negative one is imaginary. Stability away from Γ wasn't calculated.", "The values leave out spin–orbit coupling.", "The remaining notes are on the crystal's structure and ground state.", "The gap in r²SCAN is typically 20 to 30% too narrow, by our tests."], "caution": "Some of these results are doubtful; see the notes after them.", "values": {"static_permittivity": null, "electronic_permittivity": 3.81, "ionic_permittivity": null, "refractive_index": 1.95, "principal_refractive_indices": [1.953, 1.953, 1.953], "birefringence": 0.0, "reflectance_below_the_gap": 0.104, "electronic_polarisability_Å3_per_formula_unit": 17.0, "static_permittivity_tensor": null, "electronic_permittivity_tensor": [[3.81, 0, 0], [0, 3.81, 0], [0, 0, 3.81]], "born_charges_e": [{"site": "Ba", "mean": 2.7}, {"site": "Sr", "mean": 2.57}, {"site": "Y", "mean": 4.15}, {"site": "Sb", "mean": 4.85}, {"site": "O", "mean": -2.38, "tensor": [[-3.34, 0, 0], [0, -1.9, 0.11], [0, 0.11, -1.9]]}], "infrared_active_frequencies_cm-1": [46, 113, 237, 328, 376, 647], "permittivity_that_each_adds": null, "other_optical_frequencies_cm-1": [-126, 224, 600, 788], "highest_polar_longitudinal_frequency_cm-1": 748}, "structure": {"cell": {"a": 8.373}, "sites": [["Ba", "4a", 0, 0, 0], ["Sr", "4b", 0.5, 0.5, 0.5], ["Y", "4c", 0.25, 0.25, 0.25], ["Sb", "4d", 0.75, 0.75, 0.75], ["O", "24g", 0.5135, 0.25, 0.25]], "relaxed_in": "r²SCAN", "starting_structure": "a calculated one from the Materials Project"}, "ground_state": {"method": "r²SCAN", "program": "dft", "energy_above_hull_meV_per_atom": 27, "magnetic_order": "none"}, "notes_on_the_results": {"notes": ["The static permittivity is too unsure to count as a result. A vibration at Γ is imaginary, at 126i cm⁻¹, so in r²SCAN the crystal would distort, unless zero-point motion or heat holds it. The ions' response holds only at a minimum. Moving the atoms along the vibration at 126i cm⁻¹ would lower the space group to I-4, R3 or Cm, or further, depending on how its components are combined. As calculated, the static permittivity would be 67.4.", "The lowest optical vibration's kinetic energy is 100% O, and the highest one's 100% O.", "The remaining notes are on the crystal's structure and ground state.", "Another structure of this formula, one from the Materials Project in space group P222, lies 12 meV per atom below the crystal."]}, "run_times": {"this_property": ["r²SCAN DFPT Γ-point phonons, permittivity and Born charges with their ground state (10 atoms, 4×4×4 k-mesh, further k-points of its own for the field's response): 71 s on 4 vCPUs (Intel Xeon)."]}}